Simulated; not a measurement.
{"formula": "Li2PdF6", "space_group": "P4_2/mnm", "property": "electric field gradients and quadrupole couplings", "method": {"name": "r²SCAN", "program": "dft", "known_error": "In our tests on 74 crystals, 83 quadrupole couplings of various elements lay typically 10% from the measured ones, and within 25% four times in five, though small ones can be far off."}, "notes": ["The gradients are for atoms at rest. Vzz is the tensor's principal value of largest size. A coupling is the size of eQVzz/h, for the isotope's tabulated quadrupole moment Q (Stone, IAEA, INDC(NDS)-0833, 2021). A site's number counts its element's sites in the structure's order.", "The remaining notes are on the crystal's structure and ground state.", "In our tests on compounds of Rh, Ir, Pd, Pt or Au with oxygen or a halogen, the gap in r²SCAN was typically 30 to 50% narrower than HSE06's, which may itself be too wide."], "caution": "Some of these results are doubtful; see the notes after them.", "structure": {"cell": {"a": 4.614, "c": 9.011}, "sites": [["Li", "4e", 0, 0, 0.3363], ["Pd", "2a", 0, 0, 0], ["F", "4f", 0.2939, 0.2939, 0], ["F", "8j", 0.3064, 0.3064, 0.3397]], "relaxed_in": "r²SCAN", "starting_structure": "a calculated one from the Materials Project"}, "values": {"sites": {"Li": {"Vzz_1e21_V_per_m2": 0.033, "asymmetry": 0.32, "Vzz_axis": "along c", "isotope": "7Li", "quadrupole_coupling_size_MHz": 0.032, "highest_NQR_line_MHz": 0.016}, "Pd": {"Vzz_1e21_V_per_m2": null}, "F1": {"Vzz_1e21_V_per_m2": 21.9, "asymmetry": 0.16}, "F2": {"Vzz_1e21_V_per_m2": 21.6, "asymmetry": 0.19}}}, "ground_state": {"method": "r²SCAN", "program": "dft", "energy_above_hull_meV_per_atom": 0, "magnetic_order": "none"}, "notes_on_the_results": {"notes": ["In 10²¹ V/m², Vzz comes out as +1.55 (asymmetry 0.89) at Pd. That isn't given as a value, since it's what is left of large parts that cancel, on which our codes have disagreed.", "Where the asymmetry is near 1, Vzz's sign and axis say little."]}, "run_times": {"this_property": ["r²SCAN single point with electric field gradients (18 atoms, 192 k-points): 8 s on 4 vCPUs (AMD EPYC)."]}}